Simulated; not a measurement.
{"formula": "Sm3Au3Bi4", "space_group": "I-43d", "property": "point defect", "of": {"defect": "Te on Bi's site"}, "method": {"name": "HSE06 supercell at one k-point, with the atoms held where r²SCAN+rVV10 left them after a search in PBEsol, and corrected for its size", "program": "VASP 6.6.1, with our DFT code for the band gap and the permittivities, and pydefect 0.10.1 for the correction"}, "notes": ["Charges from +1 to −1 were calculated, in a supercell of 60 atoms whose images lie 10.1 Å apart. There, at one mean-value k-point, away from Γ, VASP relaxed ten defect structures with PBEsol, and then, with r²SCAN+rVV10, the best at each charge that the defect held. A relaxation stops, often at its first step in the second functional, once it is predicted to gain under 4 meV more in the first or 8 meV in the second, and that gain is counted. One that runs out of steps may have up to 50 meV left. The size correction (after Kumagai and Oba) uses a static permittivity of 36.", "Only the nearest neighbours are listed, so longer bonds may be left out.", "A shallow level's depth isn't the hybrid's own, since the model takes its mass and permittivity from the study in r²SCAN.", "The remaining notes are on the crystal's structure and ground state.", "Sm is calculated as trivalent, with its 4f electrons held in the core, so their moment and levels are left out. Its PAW file is pslibrary's, regenerated with an added f projector that was set by agreement with VASP.", "Sm's empty 4f level may really lie below the conduction band, and narrow the gap.", "Without spin–orbit coupling, the gap in r²SCAN+rVV10 of a compound of Pb, Bi or Po can be far wider than the real one, as it is in PbTe and Bi₂Te₃."], "caution": "Some of these results are doubtful; see the notes after them.", "structure": {"cell": {"a": 10.136}, "sites": [["Sm", "12a", 0.375, 0, 0.25], ["Au", "12b", 0.875, 0, 0.25], ["Bi", "16c", 0.0896, 0.0896, 0.0896]], "relaxed_in": "r²SCAN+rVV10", "starting_structure": "a calculated one from the Materials Project"}, "values": {"host_band_gap_eV": 0.77, "stable_charges": [1, 0], "transition_levels": [{"charges": "+1/0", "above_valence_band_eV": 0.77, "below_conduction_band_eV": 0.0, "kind": "shallow donor"}]}, "ground_state": {"method": "r²SCAN+rVV10", "program": "our DFT code", "energy_above_hull_meV_per_atom": 0, "magnetic_order_without_4f_moments": "none"}, "notes_on_the_results": {"notes": ["VASP then ran HSE06 on two of the defect's structures and on the perfect cell, with the atoms held. Those are the states that were stable in r²SCAN or might become so, and the hybrid hasn't tested any other charge. The valence-band top is the perfect cell's highest level, moved by r²SCAN's step from its k-point to the true top, and the gap of 0.8 eV is HSE06's by our DFT code. Spin–orbit coupling is left out, and may narrow that gap by up to about 1 eV. The 4f electrons of Sm are held in the core, so any band edge, level or trapping that they would bring is left out.", "As the Fermi level rises through the gap, the defect's charge goes from +1 to 0. (+1/0) is shallow: no deeper state of its electron was found, and a hydrogen-like model with a calculated band mass of 0.2 free-electron masses binds it by under 0.01 eV. No negative state was found to be stable in the gap.", "Counting from the valence-band top, the study from r²SCAN+rVV10's energies, in the same gap, has (+1/0) shallow, under 0.01 eV from the conduction-band bottom by a hydrogen-like model.", "At a charge of +1, it has 3 Au at 2.84 to 2.87 Å and 6 Sm at 3.46 to 3.56 Å, where Bi had 3 Au at 2.86 Å and 6 Sm at 3.44 to 3.58 Å.", "In HSE06 some of the charge is in a band at a charge of 0, so that state is left out.", "At a charge of −1 the extra electrons spread widely from each of the search's usual starting structures that settled in PBEsol, whose conduction band lies too low. So four distorted starting structures were relaxed again at a k-point where that band lies 0.17 eV higher. None gave a settled structure with those electrons localised in the gap. A DX centre isn't ruled out.", "These further numbers aren't settled. A state at a charge of 0 isn't counted, since some of the charge is in a band. If it is counted, then by HSE06's own states, at +1 and 0, (+1/0) lies 0.35 eV inside the conduction band. The energy of so spread an electron depends on the cell. At its one k-point, the perfect crystal's lowest empty level lies 0.52 eV above the conduction-band bottom, and the electron gains up to 0.08 eV by exchange with itself.", "The remaining notes are on the crystal's structure and ground state.", "A further run in VASP shows that spin–orbit coupling may open, close or invert a gap in the ground state."], "on_the_method": {"known_error": "Twenty donors' levels were 0.13 eV from measured ones on average, but the eight deeper than 0.1 eV were 0.3 off and the worst 1.2."}}, "run_times": {"this_property": ["Our DFT code, r²SCAN single point, 2 runs (20 atoms): 16 s (3×3×3 k-mesh) and 39 s (5×5×5 k-mesh) on 4 vCPUs (Intel Xeon).", "Our DFT code, r²SCAN single point with band energies, 2 runs (20 atoms, 4×4×4 k-mesh): 16 s (bands at 20 k-points) and 30 s (bands at 19 k-points) on 16 vCPUs (Intel Xeon).", "Our DFT code, r²SCAN single point with band energies (20 atoms, 32 k-points, bands at 4 k-points): 34 s on 4 vCPUs (Intel Xeon).", "Our DFT code, HSE06 single point with band energies (20 atoms, 3×3×3 k-mesh, bands at 1 k-point): 1.7 min on 16 vCPUs (AMD EPYC).", "Our DFT code, r²SCAN DFPT Γ-point phonons, permittivity and Born charges with their ground state (20 atoms, 5×5×5 k-mesh, 10×10×10 k-mesh for the field's response in a reduced basis): 19 min on 32 vCPUs (Intel Xeon).", "pydefect, finite-size charge corrections, 10 runs: 2 to 3 s each on 4 vCPUs (AMD EPYC), summing to 28 s.", "Its runs, timed or not, include those on the perfect crystal, and the semilocal search for the defect's structures."]}}